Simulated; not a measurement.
{"formula": "CuCr2O6", "space_group": "P-1", "property": "effective masses", "method": {"name": "r²SCAN+U without spin–orbit coupling or phonons, as the bare bands' conductivity masses, averaged over each edge's carriers at 300 K", "program": "The DFT code and BoltzTraP2 26.3.1"}, "notes": ["A carrier's mass is the harmonic mean over directions.", "The distance to the next band is the least at one k-point, among the states within 0.1 eV of the edge.", "A density-of-states mass is that of one band with both spins which would hold as many carriers.", "The moments are held in their order, which a real crystal may have lost at 300 K. Another order, even of nearly the same energy, can halve or double a heavy mass.", "These masses can depend strongly on the U, and with the same U two codes differed by a quarter in one of our tests. Real carriers in such a crystal may hop as small polarons, which are left out.", "Coordinates of k are in the reciprocal axes of the conventional cell.", "The remaining notes are on the crystal's structure and ground state.", "r²SCAN binds monovalent Cu in oxides too weakly against divalent Cu and the metal, by about 0.1 eV for each Cu atom in our test against measurement. So it makes Cu₂O unstable against CuO and Cu, though the real one is stable.", "A non-collinear magnetic order, of which none was calculated, may be lower.", "r²SCAN+U can choose the wrong magnetic order, or give one to a crystal that really has none."], "caution": "Some of these results are doubtful; see the notes after them.", "values": {"electron_mass_mₑ": 3.4, "electron_masses_by_direction_mₑ": {"at 17° from [11−1]": 2.3, "at 28° from [1−11]": 3.8, "at 8° from [011]": 5.8}, "electron_density_of_states_mass_mₑ": 3.8, "effective_density_of_conduction_states_at_300_K_per_cm3": 1.9e+20, "conduction_bottom_at": "near k = (−0.36, 0.24, 0.19)", "distance_to_the_next_conduction_band_of_its_spin_eV": 0.32, "distance_to_the_conduction_bottom_of_the_other_spin_eV": 1.11, "hole_mass_mₑ": 1.6, "hole_masses_by_direction_mₑ": {"at 19° from [11−1]": 0.82, "at 18° from [1−11]": 1.9, "at 19° from [011]": 8.0}, "hole_density_of_states_mass_mₑ": 1.9, "effective_density_of_valence_states_at_300_K_per_cm3": 6.7e+19, "valence_top_at": "zone-boundary point k = (0, 0.5, 0)", "distance_to_the_next_valence_band_of_its_spin_eV": 0.28, "distance_to_the_valence_top_of_the_other_spin_eV": 0.74}, "structure": {"cell": {"a": 3.662, "b": 4.996, "c": 6.368, "alpha": 78.21, "beta": 86.43, "gamma": 73.92}, "sites": [["Cu", "1a", 0, 0, 0], ["Cr", "2i", 0.2128, 0.529, 0.6783], ["O", "2i", 0.0969, 0.8363, 0.7451], ["O", "2i", 0.2572, 0.5134, 0.3852], ["O", "2i", 0.3102, 0.2513, 0.8837]], "relaxed_in": "r²SCAN+U (U = 1 eV on Cr)", "starting_structure": "a guess, made by putting other elements into another crystal's structure, and relaxing or resizing it with learned potentials"}, "ground_state": {"method": "r²SCAN+U", "program": "dft", "energy_above_hull_meV_per_atom": 75, "magnetic_order": "ferrimagnetic", "kind_of_order_is_decided_in_this_method": false}, "notes_on_the_results": {"notes": ["HSE06 puts the conduction bottom near k = (0.33, −0.17, 0), so the electrons' masses may differ from these.", "The gap of these bands, 0.39 eV, is well under HSE06's, 2.18, but HSE06 can overstate the gaps of such compounds, so either may be the nearer.", "The real crystal may be a metal, without these band edges.", "The remaining notes are on the crystal's structure and ground state.", "The magnetic order is undecided, since the lowest states are too close to rank with confidence.", "The gap depends on the order: in r²SCAN+U and on the same k-points, another state, with opposed spins and no net moment, has a gap that is 0.11 eV wider.", "The crystal has moments on Cu, which has no U, and in our tests on such compounds the gap in r²SCAN+U was typically a third of HSE06's."], "on_the_method": {"known_error": "We have no test on magnets or on bands as narrow as its electrons', whose masses depend strongly on the functional and the U, and whose real carriers often hop as small polarons."}}, "run_times": {"this_property": ["r²SCAN+U single point with band energies, 6 runs (9 atoms, 400 k-points, spin-polarised): from 15 s (bands at 1 k-point) to 36 s (bands at 320 k-points) on 16 vCPUs (AMD EPYC), summing to 2.4 min.", "BoltzTraP2, band interpolation and Boltzmann transport (9 atoms, 4 bands, 755 irreducible k-points): 24 s on 4 vCPUs (AMD EPYC).", "Together these used 41 vCPU-minutes."]}}